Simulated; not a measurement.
{"formula": "Sc6Ge2AsS3", "space_group": "C2/m", "property": "plasma frequency and Fermi velocity", "method": {"name": "r²SCAN", "program": "The DFT code and BoltzTraP2 26.3.1", "known_error": "In our tests on 28 metals, its plasma frequencies missed the measured ones by 13% in the median and were mostly too high, most of all in the magnets Fe and FeSn, at 1.7 and 2.6 times the measured."}, "notes": ["BoltzTraP2 interpolated the bands from 614 irreducible k-points. The sums over the Fermi surface are at 300 K, without spin–orbit coupling. The plasma frequency is Drude's, unscreened. All electrons are taken to have one mean free path λ, which isn't calculated. Correlations that make electrons heavier are left out."], "structure": {"cell": {"a": 16.576, "b": 3.791, "c": 7.618, "beta": 103.53}, "sites": [["Sc", "4i", 0.1665, 0, 0.5832], ["Sc", "4i", 0.1671, 0, 0.0865], ["Sc", "4i", 0.4979, 0, 0.7489], ["Ge", "4i", 0.3331, 0, 0.6662], ["As", "2a", 0, 0, 0], ["S", "2c", 0, 0, 0.5], ["S", "4i", 0.3345, 0, 0.1656]], "relaxed_in": "r²SCAN", "starting_structure": "a calculated one from the Alexandria database"}, "values": {"plasma_frequency_eV": 3.34, "rms_fermi_velocity_1e5_m_per_s": 6.32, "resistivity_times_mean_free_path_1e-16_ohm_m2": 28.8, "lowest_plasma_frequency_eV": 3.1, "highest_plasma_frequency_eV": 3.47, "resistivity_times_mean_free_path_along_best_axis_1e-16_ohm_m2": 26.0, "resistivity_times_mean_free_path_along_worst_axis_1e-16_ohm_m2": 34.4}, "ground_state": {"method": "r²SCAN", "program": "dft", "energy_above_hull_meV_per_atom": 12, "magnetic_order": "none"}, "notes_on_the_results": {"notes": ["The plasma frequency is 3.47 eV along b, 3.43 at 8° from the normal to the ab plane and 3.10 at 8° from a, with a root mean square of 3.34. On their own k-mesh, these sums have 0.21 states per eV and atom at the Fermi level.", "The resistivity times λ is 26.0 × 10⁻¹⁶ Ω m² along b, 27.2 at 9° from the normal to the ab plane and 34.4 at 9° from a, with a harmonic mean of 28.8."]}, "run_times": {"this_property": ["r²SCAN single point with band energies, 5 runs (12 atoms, 192 k-points): from 13 s (bands at 86 k-points) to 22 s (bands at 614 k-points) on 16 vCPUs (AMD EPYC), summing to 88 s.", "BoltzTraP2, band interpolation and Boltzmann transport, 3 runs (12 atoms, 5 bands): from 3 s (262 irreducible k-points) to 5 s (614 irreducible k-points) on 4 vCPUs (AMD EPYC), summing to 12 s.", "Together these used 24 vCPU-minutes."]}}